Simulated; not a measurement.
{"formula": "V6CoIr", "space_group": "Pm-3", "property": "relaxed structure and formation energy", "method": {"name": "r²SCAN", "program": "dft", "known_error": "On magnetic metals in our tests, it missed measured formation enthalpies by 0.08 eV per atom and volumes by 2% on average. Its competing phases and elements may have used any of our builds. Put on one zero, their energies agreed within 0.13 meV per atom in nine of ten, but about one magnetic run in fifty ended in another state."}, "notes": ["A learned potential took the relaxation's first steps, and DFT finished it. No distortion of lower symmetry was looked for, except any that an order of spins or orbitals brings, so the crystal may be unstable against one.", "The values with spin–orbit coupling rest on a further run, with no atom moved and the spins started along c. All the others leave it out.", "The hull is built from a list of measured and predicted phases of these elements, in the same method. Most of those were relaxed by a learned potential and then loosely by DFT, which in a few left the potential's cell as it was.", "In our tests the cohesive energies of 22 transition metals missed by 0.4 eV per atom on average, and a compound carries its elements' errors in proportion.", "The states at the Fermi level are averaged over about 0.1 eV.", "The formation energy is relative to bcc V, ferromagnetic fcc Co (lower in r²SCAN than its usual form) and fcc Ir.", "Our list of phases has no other structure of this formula, so none was compared.", "The relaxed crystal is itself among the listed phases, one from the Materials Project.", "r²SCAN puts the magnetic metals Cr, Fe and Co too low in energy beside many of their compounds, so one that has been made can seem unstable, most of all where that element is among its competing phases. In our tests, the formation energies of CoSb, Co₂P, Zr₂Co, HfCo₂, FeGe, FeSi and Cr₃Si lay about 0.1 to 0.2 eV per atom above measured ones, but those of Pt's alloys with Cr or Fe (CrPt₃, FePt, FePt₃ and Fe₃Pt) lay about as far below."], "caution": "Some of these results are doubtful; see the notes after them.", "structure": {"cell": {"a": 4.695}, "sites": [["V", "6f", 0.246, 0, 0.5], ["Co", "1a", 0, 0, 0], ["Ir", "1b", 0.5, 0.5, 0.5]], "relaxed_in": "r²SCAN", "before_relaxation": {"source": "a calculated one from the Materials Project", "space_group": "Pm-3", "cell": {"a": 4.699}, "sites": [["V", "6f", 0.2457, 0, 0.5], ["Co", "1a", 0, 0, 0], ["Ir", "1b", 0.5, 0.5, 0.5]]}}, "values": {"formation_energy_eV_per_atom": -0.348, "energy_above_hull_meV_per_atom": 13, "cohesive_energy_eV_per_atom": 5.33, "band_gap_eV": 0.0, "states_at_fermi_level_per_eV_per_atom": 0.56, "unenhanced_sommerfeld_coefficient_mJ_per_K2_per_mol_of_atoms": 1.32, "density_g_per_cm3": 8.93, "volume_Å3_per_atom": 12.94, "magnetic_order": "antiferromagnetic", "kind_of_order_is_decided_in_this_method": true, "net_moment_μB_per_formula_unit": 0.0, "formation_energy_with_spin_orbit_eV_per_atom": -0.353, "band_gap_with_spin_orbit_eV": 0.0, "states_at_fermi_level_with_spin_orbit_per_eV_per_atom": 0.57, "dimensions_of_bonding": 3, "is_polar": false, "nearest_neighbours_Å": {"V–V": 2.31, "V–Co": 2.62, "V–Ir": 2.63}, "neighbours": {"V": "10 V (1 at 2.31, 1 at 2.39 and 8 at 2.88 Å), 2 Co at 2.62 Å and 2 Ir at 2.63 Å", "Co": "12 V at 2.62 Å [icosahedron]", "Ir": "12 V at 2.63 Å [icosahedron]"}, "lowest_mixture_of_other_formulas": [{"formula": "V3Co", "space_group": "Pm-3n", "share_of_atoms": 0.5, "formation_energy_eV_per_atom": -0.16, "structure_is_from": "the Materials Project"}, {"formula": "V3Ir", "space_group": "Pm-3n", "share_of_atoms": 0.5, "formation_energy_eV_per_atom": -0.563, "structure_is_from": "the Materials Project"}], "energy_above_that_mixture_meV_per_atom": 13}, "notes_on_the_results": {"notes": ["DFT often gives a metal weak moments that the real one lacks, so this one's may not be real."]}, "run_times": {"relaxation_and_ground_state": ["The learned potential PET-OMat, first guess at the structure, which DFT may not use (8 atoms): 9 s on 4 vCPUs (AMD EPYC).", "r²SCAN single point, 13 runs (8 atoms): from 8 s (5×5×5 k-mesh, spin-polarised) to 39 s (432 k-points, spin-polarised, light settings) on 4 vCPUs (AMD EPYC), summing to 4.5 min.", "r²SCAN single point, 4 runs (16 atoms, spin-polarised): from 14 s (6×6×6 k-mesh, light settings) to 33 s (432 k-points) on 16 vCPUs (AMD EPYC), summing to 83 s.", "r²SCAN relaxation, 3 runs (432 k-points, spin-polarised): from 12 s (8 atoms, 5 steps) to 61 s (16 atoms, 4 steps) on 16 vCPUs (AMD EPYC), summing to 88 s.", "r²SCAN single point, 2 runs (16 atoms, 216 k-points, spin-polarised, light settings): 90 s to 2.4 min each on 16 vCPUs (AMD EPYC).", "r²SCAN single point with band energies (16 atoms, 432 k-points, bands at 189 k-points, spin-polarised): 52 s on 16 vCPUs (AMD EPYC).", "r²SCAN single point with density of states (16 atoms, 90 k-points, 720-point k-mesh for the density of states, spin-polarised): 25 s on 16 vCPUs (AMD EPYC).", "r²SCAN+SOC single point with density of states (16 atoms, 90 k-points, 720-point k-mesh for the density of states): 72 s on 16 vCPUs (AMD EPYC).", "Together these used 2.8 vCPU-hours."]}}